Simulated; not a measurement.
{"formula": "HoPt3", "space_group": "Pm-3m", "property": "relaxed structure and ground state", "method": {"name": "PBEsol", "program": "our DFT code", "in_general": "The crystal is relaxed with density functional theory in our DFT code, a plane-wave PAW code, using PBEsol, a GGA functional, with spin. DFT starts from a learned potential's guess (PET-MAD or PET-OMat) where that lies near the starting structure, and from the starting structure too where the guess goes far. A few collinear magnetic orders are tried wherever a moment survives, and the relaxation keeps the starting symmetry unless such an order lowers it. All this is at 0 K, for perfectly ordered crystals, without zero-point energy, spin–orbit coupling, a Hubbard U or long-range dispersion forces.", "caveats": ["Holding 4f in the core can leave false steps in formation energy against La and Lu, which keep it in the valence. We haven't measured them in PBEsol. A frozen 4f shell overstates the lanthanides' contraction. In our r²SCAN tests against measured cells, insulators' volumes were typically 2% too large with Pr or Nd and 1 to 2% too small with Dy to Tm, against 0.5% too large with Y, La or Lu.", "Our PAW files hold the 4f electrons of Ho in the core, as those of a trivalent ion, so its 4f moments and levels are left out unless a method treats that shell by name."]}, "notes": ["Ho is calculated as trivalent, with its 4f electrons held in the core, so their moment and levels are left out. Its PAW file is pslibrary's, regenerated by Quantum ESPRESSO 7.5's atomic code with an added f projector that was set by agreement with VASP.", "Holding 4f in the core can leave false steps in formation energy against La and Lu, which keep it in the valence. We haven't measured them in PBEsol. A frozen 4f shell overstates the lanthanides' contraction. In our r²SCAN tests against measured cells, insulators' volumes were typically 2% too large with Pr or Nd and 1 to 2% too small with Dy to Tm, against 0.5% too large with Y, La or Lu."], "structure": {"cell": {"a": 4.046}, "sites": [["Ho", "1a", 0, 0, 0], ["Pt", "3c", 0, 0.5, 0.5]], "relaxed_in": "PBEsol", "starting_structure": "a measured one from the Crystallography Open Database", "before_relaxation": {"space_group": "Pm-3m", "cell": {"a": 4.058}, "sites": [["Ho", "1a", 0, 0, 0], ["Pt", "3c", 0, 0.5, 0.5]]}}, "values": {"volume_Å3_per_atom": 16.56, "density_g_per_cm3": 18.8, "formation_energy_eV_per_atom": -1.047, "band_gap_eV": 0.0, "magnetic_order_without_4f_moments": "none"}, "measured": ["Measured at an unlisted temperature: a = 4.058 Å (Moriarty et al., Acta Crystallographica 19, 285, 1965; COD 2310228). The relaxed volume is 0.9% smaller."], "notes_on_the_results": {"notes": ["Relaxed HoPt₃: space group Pm-3m, 4 atoms in the primitive cell, 16.56 Å³ per atom, 18.80 g/cm³", "Neighbours: Ho has 12 Pt at 2.86 Å [cuboctahedron]. Pt has 4 Ho at 2.86 Å and 8 Pt at 2.86 Å [cuboctahedron].", "Formation energy: −1.047 eV per atom, from hcp Ho (space group P6_3/mmc) and fcc Pt (space group Fm-3m).", "Magnetism: no moments. No lower state came from starting with parallel spins. Ho's 4f moment is left out, since its 4f electrons are held in the core.", "Band gap (PBEsol): none, so it is a metal. The density of states at the Fermi level, averaged over about 0.1 eV, is 0.75 per eV per atom."]}, "run_times": {"this_calculation": ["Our DFT code, PBEsol single point, 4 runs (4 atoms): from 3 s (500 k-points, light settings) to 15 s (500 k-points, spin-polarised, light settings) on 4 vCPUs (Intel Xeon), summing to 25 s.", "Our DFT code, PBEsol relaxation, 2 runs (4 atoms): 15 s (9×9×9 k-mesh, 6 steps) and 25 s (3,456 k-points, 4 steps) on 4 vCPUs (Intel Xeon).", "Our DFT code, PBEsol single point with band energies (4 atoms, 686 k-points, bands at 140 k-points): 6 s on 4 vCPUs (Intel Xeon).", "Together these used 4.7 vCPU-minutes."]}}